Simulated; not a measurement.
{"formula": "MgAlSi", "space_group": "Pnma", "property": "relaxed structure and formation energy", "method": {"name": "r²SCAN", "program": "dft", "known_error": "On alloys and other crystals with few anions or none in our tests, it missed measured formation enthalpies by 0.05 eV per atom and volumes by 1.5% on average. Its competing phases and elements may have used one too. Put on one zero, their energies agreed within 0.13 meV per atom in nine of ten, but about one magnetic run in fifty ended in another state."}, "notes": ["A learned potential took the relaxation's first steps, and DFT finished it. No distortion of lower symmetry was looked for, except any that an order of spins or orbitals brings, so the crystal may be unstable against one.", "The hull is built from a list of measured and predicted phases of these elements, in the same method. Most of those were relaxed by a learned potential and then loosely by DFT, which in a few left the potential's cell as it was.", "The states at the Fermi level are averaged over about 0.1 eV.", "The formation energy is relative to hcp Mg, fcc Al and diamond Si.", "Our list of phases has no other structure of this formula, so none was compared."], "structure": {"cell": {"a": 6.566, "b": 3.998, "c": 8.003}, "sites": [["Mg", "4c", 0.038, 0.25, 0.1743], ["Al", "4c", 0.1392, 0.25, 0.5674], ["Si", "4c", 0.2586, 0.25, 0.8783]], "relaxed_in": "r²SCAN", "before_relaxation": {"source": "a calculated one from the Materials Project", "space_group": "Pnma", "cell": {"a": 6.668, "b": 3.973, "c": 8.12}, "sites": [["Mg", "4c", 0.0362, 0.25, 0.1716], ["Al", "4c", 0.1408, 0.25, 0.5703], ["Si", "4c", 0.2609, 0.25, 0.8786]]}}, "values": {"formation_energy_eV_per_atom": -0.025, "energy_above_hull_meV_per_atom": 77, "cohesive_energy_eV_per_atom": 3.35, "band_gap_eV": 0.0, "states_at_fermi_level_per_eV_per_atom": 0.24, "unenhanced_sommerfeld_coefficient_mJ_per_K2_per_mol_of_atoms": 0.57, "density_g_per_cm3": 2.51, "volume_Å3_per_atom": 17.51, "magnetic_order": "none", "dimensions_of_bonding": 3, "is_polar": false, "nearest_neighbours_Å": {"Al–Si": 2.54, "Mg–Si": 2.78}, "neighbours": {"Mg": "5 Si (1 at 2.78, 2 at 2.82 and 2 at 2.91 Å) and 6 Al at 3.04 to 3.26 Å", "Al": "4 Si (1 at 2.54, 2 at 2.60 and 1 at 2.61 Å), 2 Al at 2.92 Å and 6 Mg at 3.04 to 3.26 Å", "Si": "4 Al (1 at 2.54, 2 at 2.60 and 1 at 2.61 Å) and 5 Mg (1 at 2.78, 2 at 2.82 and 2 at 2.91 Å)"}, "shortest_distances_of_other_pairs_Å": {"Mg–Mg": 3.47, "Si–Si": 3.87}, "lowest_mixture_of_other_formulas": [{"formula": "Mg2Si", "space_group": "Fm-3m", "share_of_atoms": 0.5, "formation_energy_eV_per_atom": -0.204, "structure_is_from": "the Materials Project"}, {"formula": "Al", "share_of_atoms": 0.333}, {"formula": "Si", "share_of_atoms": 0.167}], "energy_above_that_mixture_meV_per_atom": 77}, "notes_on_the_results": {"notes": ["The relaxed crystal is itself among the listed phases, one from the Materials Project, and the Materials Project or the COD lists a sample in its space group.", "No moments survive from a start with parallel spins."]}, "run_times": {"relaxation_and_ground_state": ["r²SCAN single point, 4 runs (12 atoms): from 7 s (168 k-points, light settings) to 15 s (420 k-points) on 4 vCPUs (AMD EPYC), summing to 43 s.", "r²SCAN relaxation (12 atoms, 200 k-points, 5 steps): 17 s on 16 vCPUs (Intel Xeon).", "r²SCAN single point with band energies (12 atoms, 224 k-points, bands at 210 k-points): 8 s on 16 vCPUs (AMD EPYC).", "Together these used 9.5 vCPU-minutes."]}}